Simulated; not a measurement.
{"formula": "Li2PdTeO6", "space_group": "R3", "property": "electric field gradients and quadrupole couplings", "method": {"name": "r²SCAN", "program": "dft", "known_error": "In our tests on 74 crystals, 83 quadrupole couplings of various elements lay typically 10% from the measured ones, and within 25% four times in five, though small ones can be far off."}, "notes": ["The gradients are for atoms at rest. Vzz is the tensor's principal value of largest size. A coupling is the size of eQVzz/h, for the isotope's tabulated quadrupole moment Q (Stone, IAEA, INDC(NDS)-0833, 2021). A site's number counts its element's sites in the structure's order.", "Spin–orbit coupling is left out, which can move the gradients at and beside Te. In our tests it moved some heavy elements' by next to nothing, and Bi's in Bi₂Se₃ by over half.", "The remaining notes are on the crystal's structure and ground state.", "In our tests on compounds of Rh, Ir, Pd, Pt or Au with oxygen or a halogen, the gap in r²SCAN was typically 30 to 50% narrower than HSE06's, which may itself be too wide."], "structure": {"cell": {"a": 5.124, "c": 14.273}, "sites": [["Li", "3a", 0, 0, 0], ["Li", "3a", 0, 0, 0.2597], ["Pd", "3a", 0, 0, 0.4658], ["Te", "3a", 0, 0, 0.79], ["O", "9b", 0.0013, 0.6385, 0.0517], ["O", "9b", 0.0371, 0.3531, 0.5373]], "relaxed_in": "r²SCAN", "starting_structure": "a calculated one, made by putting other elements into a structure from the Materials Project or the Crystallography Open Database and relaxing it with the learned potential PET-OMat"}, "values": {"sites": {"Li1": {"Vzz_1e21_V_per_m2": 0.112, "asymmetry": 0.0, "Vzz_axis": "along c", "isotope": "7Li", "quadrupole_coupling_size_MHz": 0.108, "highest_NQR_line_MHz": 0.054}, "Li2": {"Vzz_1e21_V_per_m2": 0.094, "asymmetry": 0.0, "Vzz_axis": "along c", "isotope": "7Li", "quadrupole_coupling_size_MHz": 0.091, "highest_NQR_line_MHz": 0.045}, "Pd": {"Vzz_1e21_V_per_m2": null}, "Te": {"Vzz_1e21_V_per_m2": 5.05, "asymmetry": 0.0}, "O1": {"Vzz_1e21_V_per_m2": -13.1, "asymmetry": 0.56, "isotope": "17O", "quadrupole_coupling_size_MHz": 8.11, "highest_NQR_line_MHz": 2.31}, "O2": {"Vzz_1e21_V_per_m2": -12.8, "asymmetry": 0.52, "isotope": "17O", "quadrupole_coupling_size_MHz": 7.93, "highest_NQR_line_MHz": 2.27}}}, "ground_state": {"method": "r²SCAN", "program": "dft", "energy_above_hull_meV_per_atom": 0, "magnetic_order": "none"}, "notes_on_the_results": {"notes": ["In 10²¹ V/m², Vzz comes out as −0.52 (asymmetry 0.00) at Pd. That isn't given as a value, since it's what is left of large parts that cancel, on which our codes have disagreed."]}, "run_times": {"this_property": ["r²SCAN single point with electric field gradients (10 atoms, 432 k-points): 19 s on 4 vCPUs (Intel Xeon)."]}}